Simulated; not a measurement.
{"formula": "Bi4GeS7", "space_group": "Cm", "property": "Seebeck coefficient against doping and temperature", "of": {"carriers": "holes"}, "method": {"name": "Boltzmann equation at a constant relaxation time, on HSE06's bands with spin–orbit coupling, as our own script fitted them to its levels and r²SCAN's", "program": "The DFT code and BoltzTraP2 26.3.1", "known_error": "In our tests on 16 doped crystals with gaps under 1 eV in r²SCAN, it missed 66 measured coefficients by 20 μV/K in the median, and nine in ten by under 70. Our checks add no k-points between the lines that a note describes, so a value can occasionally be off by several times what they show, above all where many bands cross near an edge, as in a supercell."}, "notes": ["The undoped values hang on the gap, and the coefficient above all on the assumption that electrons and holes have the same relaxation time. At 300 K they hold only for a perfect crystal, since a real one's defects can outnumber so few carriers.", "Each mass is that of one parabolic band with as many holes and the same conductivity or Seebeck coefficient. Those are of the holes alone, and count the undoped crystal's own among them.", "The values without an axis are for grains of all orientations side by side. In so low a symmetry the axes are the conductivity's principal ones, which are found anew at each doping and temperature.", "While one sign of carrier conducts, the coefficient depends on how the relaxation time changes with energy, and not on its length. The second set of values has scattering in proportion to the density of states, which in doped crystals missed measurements by more, nearly always falling short, and sometimes had the wrong sign.", "The highest power factor is sought among the dopings of 10¹⁷ to 10²¹ per cm³ that give the coefficient the carriers' own sign, and leave the Fermi level within 0.5 eV of the gap.", "Doping only moves the Fermi level in the static crystal's bands, which is crude at 10²¹ per cm³. Phonon drag and polarons are left out, and whether the crystal can be so doped or so heated isn't calculated.", "The remaining notes are on the crystal's structure and ground state.", "The ground state's two gaps alone don't show whether spin–orbit coupling has inverted the bands.", "Without spin–orbit coupling, the gap in r²SCAN+rVV10 of a compound of Pb, Bi or Po can be far wider than the real one, as it is in PbTe and Bi₂Te₃.", "With spin–orbit coupling a gap in r²SCAN+rVV10 is usually too narrow, unless the bands are inverted, so it needn't be nearer the real one than the gap without."], "caution": "Some of these results are doubtful; see the notes after them.", "structure": {"cell": {"a": 12.954, "b": 3.948, "c": 11.982, "beta": 105.05}, "sites": [["Bi", "2a", 0, 0, 0], ["Bi", "2a", 0.1419, 0, 0.426], ["Bi", "2a", 0.3061, 0, 0.1527], ["Bi", "2a", 0.6611, 0, 0.7484], ["Ge", "2a", 0.8962, 0, 0.5712], ["S", "2a", 0.0243, 0, 0.7722], ["S", "2a", 0.2789, 0, 0.6389], ["S", "2a", 0.3456, 0, 0.9436], ["S", "2a", 0.5272, 0, 0.5316], ["S", "2a", 0.662, 0, 0.0276], ["S", "2a", 0.7525, 0, 0.3532], ["S", "2a", 0.9615, 0, 0.2131]], "relaxed_in": "r²SCAN+rVV10", "starting_structure": "a calculated one from the Alexandria database"}, "values": {"net_doping_per_cm3": [1e+18, 1e+19, 1e+20, 1e+21], "seebeck_coefficient_microvolt_per_K": {"300 K": [582, 385, 196, 54], "600 K": [448, 465, 272, 92], "900 K": [-149, 257, 306, 117]}, "seebeck_coefficient_with_scattering_by_density_of_states_microvolt_per_K": {"300 K": [526, 330, 147, 12], "600 K": [-345, 368, 220, 44], "900 K": [-321, -297, 209, 77]}, "seebeck_coefficient_by_axis_microvolt_per_K": {"best conducting": {"300 K": [582, 384, 194, 51], "600 K": [392, 462, 270, 91], "900 K": [-210, 193, 304, 117]}, "second": {"300 K": [576, 378, 188, 46], "600 K": [454, 455, 262, 83], "900 K": [-137, 261, 297, 108]}, "third": {"300 K": [603, 406, 220, 72], "600 K": [596, 493, 298, 110], "900 K": [154, 430, 327, 129]}}, "conductivity_over_relaxation_time_1e18_per_ohm_m_s": {"300 K": [0.036, 0.35, 3.4, 24], "600 K": [0.034, 0.27, 2.6, 19], "900 K": [0.28, 0.29, 2.0, 15]}, "conductivity_over_relaxation_time_by_axis_1e18_per_ohm_m_s": {"best conducting": {"300 K": [0.047, 0.47, 4.5, 30], "600 K": [0.047, 0.36, 3.4, 25], "900 K": [0.47, 0.42, 2.6, 20]}, "second": {"300 K": [0.044, 0.44, 4.1, 25], "600 K": [0.039, 0.31, 3.0, 20], "900 K": [0.3, 0.32, 2.2, 16]}, "third": {"300 K": [0.015, 0.15, 1.5, 15], "600 K": [0.016, 0.14, 1.4, 13], "900 K": [0.081, 0.14, 1.2, 10]}}, "undoped_seebeck_coefficient_microvolt_per_K": {"300 K": -475, "600 K": -257, "900 K": -193}, "undoped_seebeck_coefficient_with_scattering_by_density_of_states_microvolt_per_K": {"300 K": -932, "600 K": -468, "900 K": -312}, "undoped_seebeck_coefficient_by_axis_microvolt_per_K": {"best conducting": {"300 K": -566, "600 K": -320, "900 K": -244}, "second": {"300 K": -423, "600 K": -240, "900 K": -181}, "third": {"300 K": -170, "600 K": 47, "900 K": 88}}, "undoped_conductivity_over_relaxation_time_1e18_per_ohm_m_s": {"300 K": 4.8e-05, "600 K": 0.03, "900 K": 0.31}, "undoped_conductivity_over_relaxation_time_by_axis_1e18_per_ohm_m_s": {"best conducting": {"300 K": 7.7e-05, "600 K": 0.049, "900 K": 0.52}, "second": {"300 K": 5.4e-05, "600 K": 0.033, "900 K": 0.33}, "third": {"300 K": 1.4e-05, "600 K": 0.0082, "900 K": 0.081}}, "undoped_carriers_of_each_sign_per_cm3": {"300 K": 320000000000000.0, "600 K": 2.4e+17, "900 K": 3e+18}, "fermi_level_below_the_valence_band_top_eV": {"300 K": [-0.11, -0.05, 0.02, 0.15], "600 K": [-0.28, -0.16, -0.04, 0.13], "900 K": [-0.38, -0.3, -0.12, 0.09]}, "conductivity_mass_in_electron_masses": {"300 K": [0.79, 0.8, 0.84, 1.2], "600 K": [1.0, 1.0, 1.1, 1.4], "900 K": [1.4, 1.4, 1.4, 1.8]}, "seebeck_mass_in_electron_masses": {"300 K": [2.0, 2.0, 2.0, 1.8], "600 K": [1.9, 1.9, 1.9, 1.6], "900 K": [1.7, 1.7, 1.7, 1.4]}, "highest_power_factor_over_relaxation_time_1e10_W_per_m_K2_s": {"300 K": 13, "600 K": 24, "900 K": 27}, "doping_at_that_power_factor_per_cm3": {"300 K": 2e+20, "600 K": 3e+20, "900 K": 4e+20}, "seebeck_coefficient_at_that_power_factor_microvolt_per_K": {"300 K": 159, "600 K": 175, "900 K": 190}, "gap_of_these_bands_eV": 0.56}, "ground_state": {"method": "r²SCAN+rVV10", "program": "dft", "energy_above_hull_meV_per_atom": 49, "magnetic_order": "none"}, "notes_on_the_results": {"notes": ["The bands are r²SCAN's, corrected by a fit to HSE06's own levels at 39 k-points. Near the edges the fit misses a point that is left out of it by about 6 meV, on average.", "The bands have a gap of 0.56 eV, against a gap of 0.34 eV in r²SCAN with spin–orbit coupling.", "Within 0.3 eV of their top, the valence bands have maxima at the zone-boundary point k = (1, 0, 0) (one valley) and at a point near k = (0, 0.23, 0) (2 valleys). Here k is in the reciprocal axes of the conventional cell. Valleys with a barrier of under 15 meV between them count as one. Where two bands cross, the interpolation can make the crossing look like a valley.", "The sums count the calculated bands' states within 1.2 eV of the band edges, with BoltzTraP2's limit on the Fermi function's argument (fd._FD_XMAX) set to 60. For the second set, our script finds the mean squared velocity at each energy in bins of 0.005 meV, on up to eight randomly shifted k-meshes.", "BoltzTraP2 interpolated the bands from 1,700 k-points that symmetry leaves distinct, and misses further points near the edges by about 1 meV. The crystal's lattice planes lie up to 11.6 Å apart, so each k-point near a band edge was put on a line of 16 across the zone, at right angles to those planes. As a check, the sums were repeated with lines of half as many, and with a Fourier series that is smoother from one line to the next, each time with other random shifts. That changes the given tables of Seebeck coefficients and conductivities by 3% or less, with a coefficient's size taken as at least 86 μV/K and at most 500.", "The undoped crystal's own electrons and holes change the coefficient by 10 μV/K or more up to 10¹⁸ per cm³ at 600 K and up to 10¹⁹ at 900 K, and the second set's often at heavier doping and lower temperature too. Those values, of which some even have their sign reversed, hang on the gap, and on giving electrons and holes the same relaxation time.", "The remaining notes are on the crystal's structure and ground state.", "The crystal's relaxation moved far from the starting structure.", "The crystal's strongest bonds, judged by their lengths, formed layers before its relaxation, and now form a three-dimensional network."]}, "run_times": {"this_property": ["r²SCAN single point, 2 runs (12 atoms): 11 s (36 k-points) and 24 s (150 k-points) on 4 vCPUs (AMD EPYC).", "r²SCAN single point with band energies (12 atoms, 36 k-points, bands at 100 k-points): 16 s on 16 vCPUs (AMD EPYC).", "r²SCAN single point with band energies, 2 runs (12 atoms, 36 k-points): 20 s (bands at 40 k-points) and 24 s (bands at 47 k-points) on 4 vCPUs (AMD EPYC).", "r²SCAN+SOC single point with band energies, 10 runs (12 atoms, 36 k-points): from 12 s (bands at 3 k-points) to 62 s (bands at 95 k-points) on 16 vCPUs (AMD EPYC), summing to 5.8 min.", "Gaussian-process model of a hybrid's correction to the bands, 3 runs: 2 to 3 s each on 4 vCPUs (AMD EPYC), summing to 8 s.", "HSE06+SOC single point with band energies, 3 runs (12 atoms, 25 k-points, light settings): from 3.2 min to 3.3 min (both of those: bands at 9 k-points) on 16 vCPUs (AMD EPYC), summing to 9.8 min.", "r²SCAN+SOC single point with band energies, 11 runs (12 atoms, 36 k-points): from 97 s to 3.4 min (both of those: bands at 113 k-points) on 16 vCPUs (Intel Xeon), summing to 26 min.", "BoltzTraP2, band interpolation and Boltzmann transport, 3 runs (12 atoms, 14 bands): from 55 s to 1.9 min (both of those: 1,700 irreducible k-points) on 4 vCPUs, summing to 3.9 min.", "BoltzTraP2, band interpolation and search for valleys (12 atoms, 14 bands, 464 irreducible k-points): 19 s on 4 vCPUs (AMD EPYC).", "Together these used 11 vCPU-hours."]}}